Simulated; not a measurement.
{"formula": "MgHf2P3", "space_group": "P-3m1", "property": "electric field gradients and quadrupole couplings", "method": {"name": "r²SCAN", "program": "dft", "known_error": "In our tests on 74 crystals, 83 quadrupole couplings of various elements lay typically 10% from the measured ones, and within 25% four times in five, though small ones can be far off."}, "notes": ["The gradients are for atoms at rest. Vzz is the tensor's principal value of largest size. A coupling is the size of eQVzz/h, for the isotope's tabulated quadrupole moment Q (Stone, IAEA, INDC(NDS)-0833, 2021). A site's number counts its element's sites in the structure's order.", "Spin–orbit coupling is left out, which can move the gradients at and beside Hf. In our tests it moved some heavy elements' by next to nothing, and Bi's in Bi₂Se₃ by over half."], "caution": "Some of these results are doubtful; see the notes after them.", "structure": {"cell": {"a": 3.704, "c": 9.274}, "sites": [["Mg", "1a", 0, 0, 0], ["Hf", "2d", "1/3", "2/3", 0.337], ["P", "1b", 0, 0, 0.5], ["P", "2d", "1/3", "2/3", 0.8265]], "relaxed_in": "r²SCAN", "starting_structure": "a guess, made by putting other elements into another crystal's structure, and relaxing or resizing it with learned potentials"}, "values": {"sites": {"Mg": {"Vzz_1e21_V_per_m2": 0.12, "asymmetry": 0.0, "Vzz_axis": "along c", "isotope": "25Mg", "quadrupole_coupling_size_MHz": 0.566, "highest_NQR_line_MHz": 0.17}, "Hf": {"Vzz_1e21_V_per_m2": -1.98, "asymmetry": 0.0, "isotope": "177Hf", "quadrupole_coupling_size_MHz": 162, "highest_NQR_line_MHz": 34.6}, "P1": {"Vzz_1e21_V_per_m2": -0.87, "asymmetry": 0.0}, "P2": {"Vzz_1e21_V_per_m2": -0.03}}}, "ground_state": {"method": "r²SCAN", "program": "dft", "energy_above_hull_meV_per_atom": 4, "magnetic_order": "none"}, "notes_on_the_results": {"notes": ["At Hf, P1 and P2, a coarser mesh of k-points may change the gradient by up to a quarter, or by 0.04 × 10²¹ V/m² where it is small.", "At P2 the asymmetry comes out as 0.00. Only Vzz is given as a value, and it shows only that the gradient is near zero, since in a metal so small a one may be mostly the k-mesh's noise."]}, "run_times": {"this_property": ["r²SCAN single point with electric field gradients (6 atoms, 3,888 k-points): 15 s on 16 vCPUs (AMD EPYC).", "r²SCAN single point with electric field gradients (6 atoms, 2,023 k-points): 19 s on 4 vCPUs (AMD EPYC).", "Together these used 5.3 vCPU-minutes."]}}